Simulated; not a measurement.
{"formula": "Ca2Ta2O7", "space_group": "Fd-3m", "property": "surface energy and band edges", "of": {"face": "(1 0 0)", "terminations": ["2 O (out of 5 O), with O at 0.60 Å beneath it as cut", "3 O (out of 5 O), with O at 0.60 Å beneath it as cut"]}, "method": {"name": "r²SCAN on a slab", "program": "dft"}, "notes": ["The cut shares one plane's atoms unevenly between the two sides, and a face that ends in a whole plane can have very different values.", "The cut breaks 18.4 Ca–O (2.26 to 2.65 Å) and 7.4 Ta–O (1.97 Å) bonds per nm², for the two new faces together.", "The slab's two sides differ, so its energy and stress are their means, and any pair of numbers is in the order of the terminations.", "The slab is bare and stoichiometric. A learned potential (PET-OMat) chose its cut.", "The values leave out spin–orbit coupling.", "The remaining notes are on the crystal's structure and ground state.", "A real form can lie above another if it is made at high pressure or temperature. DFT can also misrank two forms, as r²SCAN puts rutile above anatase, and hcp Co above bcc.", "The gap in r²SCAN is typically 20 to 30% too narrow, by our tests."], "caution": "Some of these results are doubtful; see the notes after them.", "structure": {"origin_choice": 2, "cell": {"a": 10.432}, "sites": [["Ca", "16c", 0, 0, 0], ["Ta", "16d", 0.5, 0.5, 0.5], ["O", "8a", 0.125, 0.125, 0.125], ["O", "48f", 0.4326, 0.125, 0.125]], "relaxed_in": "r²SCAN", "starting_structure": "a measured one from the Crystallography Open Database", "slab": {"atoms": 66, "thickness_A": 15.6, "surface_cell": {"a": 7.38, "b": 7.38, "gamma": 90.0}}}, "values": {"mean_surface_energy_J_per_m2": null, "ionisation_energy_eV": null, "electron_affinity_eV": null}, "ground_state": {"method": "r²SCAN", "program": "dft", "energy_above_hull_meV_per_atom": 15, "magnetic_order": "none"}, "notes_on_the_results": {"notes": ["As cut, the slab has an electric field inside, from a polar cut or from charge that passes between its sides, and it wasn't relaxed. Another termination of this face needn't have one. Such a field tilts a slab's levels, and makes its energy depend on its thickness. So its figures are unreliable, and none is given as a value.", "The remaining notes are on the crystal's structure and ground state.", "The crystal lies 15 meV per atom above another structure of this formula, one built by analogy with a form of Ca₂Nb₂O₇, in space group P2_1."], "on_the_method": {"known_error": "None applies, since it gives no value."}}, "run_times": {"this_property": ["The learned potential PET-OMat, first guess at the structure, which DFT may not use (22 atoms): 8 s on 4 vCPUs (AMD EPYC).", "The learned potential PET-OMat, screening and relaxations of candidate slabs, 5 runs (at most 128 atoms): from 87 s (1 face) to 5.2 min (7 faces) on 16 vCPUs (AMD EPYC), summing to 17 min.", "r²SCAN relaxation in a fixed cell, 5 runs (cell with vacuum): from 3.0 min (66 atoms, 6 k-points, 5 steps) to 90 min (132 atoms, 15 k-points, 8 steps) on 16 vCPUs (AMD EPYC), summing to 2.5 h.", "r²SCAN single point, 16 runs: from 10 s (22 atoms, 99 k-points) to 24 min (176 atoms, 9 k-points, cell with vacuum) on 16 vCPUs, summing to 88 min.", "r²SCAN single point, 6 runs: from 9 s (22 atoms, 48 k-points) to 99 s (66 atoms, 4 k-points, cell with vacuum) on 4 vCPUs (AMD EPYC), summing to 2.7 min.", "r²SCAN single point, 5 runs (cell with vacuum): from 14 min (132 atoms, 64 k-points) to 58 min (176 atoms, 32 k-points) on 32 vCPUs (AMD EPYC), summing to 2.2 h.", "r²SCAN single point with band energies (110 atoms, 6 k-points, bands at 14 k-points, cell with vacuum): 9.4 min on 16 vCPUs (AMD EPYC).", "r²SCAN single point with band energies (22 atoms, 3×3×3 k-mesh, bands at 1 k-point): 4 s on 4 vCPUs (AMD EPYC).", "r²SCAN single point with band energies (132 atoms, 40 k-points, bands at 17 k-points, cell with vacuum): 28 min on 32 vCPUs (AMD EPYC).", "HSE06 single point, 2 runs: 26 s (22 atoms, 3×3×3 k-mesh) and 23 min (66 atoms, 4 k-points, cell with vacuum) on 16 vCPUs (AMD EPYC).", "HSE06 single point (88 atoms, 6 k-points, cell with vacuum): 93 min on 32 vCPUs (AMD EPYC).", "Together these used 211 vCPU-hours.", "These runs were for 6 cuts of its faces together."]}}